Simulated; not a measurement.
{"fragment": "Mo((CH3)3CN)2Cl2", "formula": "MoC8H18N2Cl2", "covered_by": "B*, 42 in the cell, or 24.0 a nm²", "face": "Mo(110)", "about": "Part of a network of reactions for the thermal atomic layer deposition of Mo on itself. The slab was cut from the crystal at rev-vdW-DF2's lattice (a = 3.149 Å), and is 6.7 Å thick, with its lowest 50% of atoms held. In rev-vdW-DF2's tests of this slab with Cl, CO and an adatom, a finer k-mesh than the energies' moved an energy of adsorption by up to 0.03 eV (1.5%), a wider cell (where the site was the same) by 0.02 eV (0.8%), and more held layers by 0.02 eV (0.9%), where the percentages are of those energies' mean size. ", "method": "Plane-wave PAW DFT in our DFT code. rev-vdW-DF2 made the structures and vibrations, from starts that learned potentials proposed, and r²SCAN+rVV10, optB88-vdW and RPBE are single points on those structures. optB88-vdW is close kin to rev-vdW-DF2, so their agreement shows little. RPBE has no dispersion, so it binds large fragments too weakly, to the slab and to each other. A star marks what is adsorbed. Energies are electronic, with no zero-point energy unless they say so. PET-MAD ran with D3 dispersion. The slab is Mo100, with its lowest 50 atoms held, in a cell of 1.75 nm² by 30 Å, with a dipole correction. Its k-mesh is 2×2 shifted for structures and 3×3 for energies, which are extrapolated from a Gaussian smearing of 0.2 eV. Each energy had a search for lower electronic states. rev-vdW-DF2's also tested for a magnet, and the other methods have spin only where it found one. In a bond or a structure the slab's atoms are marked (s) and the layer's (l), and z is from the slab's highest atom under the layer alone. Atoms count as bonded within 1.22 times the sum of their covalent radii plus 0.1 Å, and hollows of different stacking aren't told apart. Wavenumbers are with the slab held still, so by the reduced mass the stretch of a bond to one of its atoms is too low, by up to about half where that atom is much the lighter. The layer is held still too, so the stretch of a heavy atom's bond to one of its light atoms can be several times too low. The layer serves as the surface. Its atoms stay near their places in the lowest arrangement found in which all touch the slab, and none of the slab's moves by over about 1.8 Å. Each energy is taken against that layer alone. Whatever the equation names is added to the whole layer. Whether such a layer would form, or last at a process's temperature, isn't tested here.", "the_layer_alone_in_rev-vdW-DF2": {"copies_by_their_bonds": {"B to 3 Mo": 34, "B to 4 Mo": 5, "B to 1 Mo": 3}, "contacts_of_bonding_length_between_copies": {"B–B": 69}}, "known_errors": ["Against 9 binding energies of H, O and small molecules on Ru, Rh and Ir, derived from measurements, the mean absolute error was 0.33 eV (29% of the mean size) in rev-vdW-DF2, 0.49 (43%) in r²SCAN+rVV10, 0.33 (29%) in optB88-vdW and 0.29 (25%) in RPBE. In rev-vdW-DF2, all of them were too strong. RPBE's error is mostly that of NH₃ and two alkanes, which it binds too weakly or not at all. In rev-vdW-DF2, 7 differences between them of over 0.2 eV (0.61 on average) were 25% off, and 100% had the right sign. So rev-vdW-DF2 missed our pass mark (0.2 eV and 25%, with differences under 50% off and 85% right in sign). Trends between faces are barely tested. No measured case had a halogen, a precursor or a large ligand, or was on Mo or a compound.", "In all 26 whole reactions that were checked against tabulated enthalpies (of metal halides, carbonyls and RuO₄), all four methods put the way from the gaseous precursor to the film too far uphill, by a mean 1.6 to 1.9 eV a molecule (47% to 57% of the mean size). Their spread doesn't show this error, and how it's shared among the steps is unknown.", "That check is of clean faces. Among spectators only two values were checked, water's binding among O on Ru and CO's barrier to burning among O on Rh (with 0.44 of a layer, against the measured 0.5), and the mean absolute error was 0.18 eV (20% of the mean size) in rev-vdW-DF2, 0.33 (37%) in r²SCAN+rVV10, 0.18 (21%) in optB88-vdW and 0.27 (30%) in RPBE. These are too few for a pass.", "A lower arrangement may exist. A fragment that is no step's reactant has seldom had such a start.", "Of 161 random states and tops on covered faces, a search twice as long from another seed found one lower by over 0.1 eV for 29 (18%), by 1.12 eV at most, and only a higher one for 25. It found one for 1 of the 2 that had none.", "In 14 random cases with no spin in the narrower cells, VASP's r²SCAN+rVV10 gave the saddles' heights over their two ends within 0.008 eV of this program's on average (1.0% of their mean size), and 0.04 eV at worst."], "search": "The learned potential PET-MAD relaxed 112 starts, and then 96 changes to the lowest. The starts brought the free molecule down onto the layer, so a lower form may lie behind a barrier. Another learned potential relaxed the lowest again, with more starts. DFT relaxed 6 of the proposed structures. The given state is from one that was taken from the path of a step.", "reaction": "Mo((CH3)3CN)2Cl2(g) → Mo((CH3)3CN)2Cl2*", "its_energy_eV": {"covered": {"rev-vdW-DF2": -3.53, "r²SCAN+rVV10": -3.6, "optB88-vdW": -3.4, "RPBE": 0.05, "range": "3.65 eV, 138% of their mean size (0.20 eV without RPBE)", "signs": "differ, but only by RPBE's"}, "clean": {"rev-vdW-DF2": -5.53, "r²SCAN+rVV10": -6.12, "optB88-vdW": -5.54, "RPBE": -2.32}}, "rise_from_the_clean_face_eV": {"rev-vdW-DF2": 2.01, "r²SCAN+rVV10": 2.52, "optB88-vdW": 2.14, "RPBE": 2.37, "range": "0.51 eV, 23% of their mean size (0.51 eV without RPBE)", "signs": "agree"}, "in_rev-vdW-DF2": {"bonded": "Mo to 3 B and 4 Mo; N to 2 B (×2); Cl to 1 B (×2)", "bonded_on_the_clean_face": "Mo to 3 Mo; N to 1 Mo (×2); Cl to 3 Mo (×2)", "bonds_to_the_slab_Å": {"Mo1–B(l)": [2.3, 2.56, 2.57], "Mo1–Mo(s)": [2.54, 2.88, 3.04, 3.15], "N15–B(l)": [1.46, 1.58], "N29–B(l)": [1.46, 1.59], "Cl30–B(l)": [1.88], "Cl31–B(l)": [1.88]}, "own_bonds_Å": {"C2–C6": 1.54, "C6–C7": 1.53, "C6–C11": 1.53, "Mo1–N15": 2.37, "C6–N15": 1.55, "C16–C20": 1.53, "C20–C21": 1.53, "C20–C25": 1.53, "Mo1–N29": 2.36, "C20–N29": 1.54, "Mo1–Cl30": 2.66, "Mo1–Cl31": 2.73}, "bader_charge_e": -2.9, "bader_charges_e": {"Mo1": 0.98, "C2": 0.01, "C6": 0.3, "C7": 0.02, "C11": 0.03, "N15": -1.72, "C16": 0.02, "C20": 0.3, "C21": 0.02, "C25": 0.03, "N29": -1.72, "Cl30": -0.59, "Cl31": -0.61}, "work_function_eV": {"the_layer_alone": 5.47, "with_it": 4.6}, "structure_Å": "Mo1 0.00 0.00 2.05; C2 -2.38 2.96 4.13; H3 -2.89 2.02 3.86; H4 -2.68 3.74 3.42; H5 -2.73 3.26 5.12; C6 -0.85 2.80 4.19; C7 -0.25 4.18 4.47; H8 -0.52 4.48 5.50; H9 -0.66 4.94 3.79; H10 0.85 4.20 4.39; C11 -0.54 1.90 5.40; H12 0.53 1.86 5.62; H13 -0.92 0.88 5.25; H14 -1.05 2.32 6.28; N15 -0.24 2.19 2.91; C16 4.19 -0.07 4.17; H17 4.98 0.52 3.69; H18 4.45 -0.15 5.24; H19 4.19 -1.09 3.76; C20 2.81 0.57 4.09; C21 2.94 2.02 4.57; H22 3.73 2.55 4.02; H23 3.20 2.03 5.64; H24 2.01 2.59 4.43; C25 1.94 -0.25 5.05; H26 2.14 -1.32 4.92; H27 0.87 -0.08 4.91; H28 2.20 0.02 6.08; N29 2.20 0.60 2.67; Cl30 0.24 -2.25 3.45; Cl31 -2.32 -0.43 3.43; Mo(s) -1.26 -1.50 -0.05; Mo(s) -2.18 1.03 0.03; Mo(s) 1.45 -1.58 -0.09; Mo(s) 0.69 1.17 -0.10; B(l) 0.15 -2.52 1.60; B(l) 2.47 0.02 1.36; B(l) -0.92 2.06 1.62; B(l) 0.80 2.82 1.90; B(l) 2.21 1.90 1.75; B(l) -2.73 -0.59 1.60"}, "doubts": ["Some of these results are doubtful; see the notes after them."], "notes_on_the_results": {"doubts": ["In rev-vdW-DF2 1 of 6 starts of Mo((CH3)3CN)2Cl2* didn't stay as they were. The lowest of those became Mo((CH3)3CN)2Cl* + Cl*, 1.04 eV above the given state, which may be short-lived.", "In rev-vdW-DF2 1 of 5 starts of Mo((CH3)3CN)2Cl2* on the clean face didn't stay as they were. The lowest of those became Mo((CH3)3CN)2Cl* + Cl*, 0.01 eV below the given state, which may be short-lived.", "On PET-MAD 58 of 112 starts of Mo((CH3)3CN)2Cl2* on the clean face broke up, so it may split as it lands. Its state is only the lowest that stayed whole."]}, "run_times": ["a search for a fragment's layers with the learned potential PET-MAD (142 atoms): 2,885 s on 16 vCPUs (AMD EPYC).", "anneals by molecular dynamics, and relaxations with a learned potential, and not DFT (142 atoms): 61 s on one shared H100.", "relaxations with a learned potential, and not DFT, 2 runs (142 to 173 atoms): 2 to 36 s each on one shared H100.", "rev-vdW-DF2 relaxation of a slab in our DFT code, 9 runs (142 to 173 atoms): 243 to 4,275 s each on 16 vCPUs (AMD EPYC, Intel Xeon).", "rev-vdW-DF2 single point on a slab in our DFT code, with a search for lower electronic states, 2 runs (142 atoms): 94 to 507 s each on 16 vCPUs (AMD EPYC).", "a search for a fragment's poses with the learned potential PET-MAD (173 atoms): 1,617 s on 16 vCPUs (Intel Xeon).", "a run of our DFT code that needed more memory, 3 runs (142 to 173 atoms): 271 to 7,300 s each on 16 vCPUs (AMD EPYC, Intel Xeon).", "rev-vdW-DF2 relaxation of a slab in our DFT code (173 atoms): 1,503 s on 32 vCPUs (AMD EPYC).", "rev-vdW-DF2 single point on a slab in our DFT code, with a search for lower electronic states, 2 runs (142 to 173 atoms): 394 to 409 s each on 32 vCPUs (AMD EPYC).", "r²SCAN+rVV10 single point on a slab in our DFT code, with a search for lower electronic states, 2 runs (142 to 173 atoms): 440 to 553 s each on 16 vCPUs (AMD EPYC).", "optB88-vdW single point on a slab in our DFT code, with a search for lower electronic states, 2 runs (142 to 173 atoms): 183 to 335 s each on 16 vCPUs (AMD EPYC, Intel Xeon).", "RPBE single point on a slab in our DFT code, with a search for lower electronic states, 2 runs (142 to 173 atoms): 192 to 224 s each on 16 vCPUs (AMD EPYC, Intel Xeon).", "rev-vdW-DF2 force constants of an adsorbate by finite differences in our DFT code, 6 runs (173 atoms): 2,006 to 2,918 s each on 16 vCPUs (Intel Xeon)."]}